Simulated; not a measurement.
{"formula": "Ca2IrAuC", "space_group": "P4/mmm", "property": "optical response and colour of a metal", "method": {"name": "r²SCAN", "program": "dft", "known_error": "In our tests on 21 metals, its reflectance near 633 nm missed the measured one by 4 percentage points in the median, but by 19 to 28 in copper, TiN and AuAl₂, and in an earlier test by 38 in VN."}, "notes": ["The spectrum is that of independent particles, without local fields or spin–orbit coupling. The free electrons' damping isn't calculated, but taken as 0.1 eV. The transitions between bands are smeared by 0.1 eV, and their lifetimes, which would smooth peaks and dips, are left out.", "A reflectance is a flat surface's at normal incidence, and the colour is that of its mirror reflection in daylight. They and ε are means over polarisations. The film is free-standing and has that mean ε, and the sunlight is AM1.5G. The sphere is far smaller than the wavelength, and a value for a range is a mean over photon energy.", "r²SCAN puts the filled d bands of Au too high, so any transitions from them begin too low, in a true metal by some tenths of an eV.", "The lowest plasmon is taken as the first energy at which ε₁ rises through zero with an ε₂ under 2, or under 5 if that zero is sharp. The strongest peak of energy loss can lie far higher."], "values": {"unscreened_plasma_energy_of_free_electrons_eV": 4.97, "least_unscreened_plasma_energy_over_polarisations_eV": 2.62, "polarisation_of_plasmon_and_onset": "along c", "lowest_plasmon_eV": 7.62, "interband_onset_eV": 0.59, "reflectance_percent": {"450 nm": 41, "550 nm": 44, "633 nm": 45, "650 nm": 49}, "permittivity_at_633_nm": {"ε1": -0.6, "ε2": 8.8}, "interband_ε2": {"0.5 eV": 7.9, "0.75 eV": 7.6, "1 eV": 16, "1.25 eV": 19, "1.5 eV": 17, "2 eV": 9.1, "3 eV": 7.8, "5 eV": 3.8}, "plasmonic_quality_−ε1/ε2_at_633_nm": 0.07, "colour_CIELAB": {"L*": 72, "a*": -1, "b*": 3, "C*": 3}, "sunlight_absorbed_by_an_opaque_piece_percent": 45, "daylight_through_a_10_nm_film_percent": 41, "width_of_hyperbolic_range_eV": 0.14, "absorption_of_a_small_sphere_in_water_um2_per_um3": {"400 to 700 nm": 26, "700 to 1350 nm": 5.4}, "mean_interband_ε2_from_800_to_2500_nm": 14}, "structure": {"cell": {"a": 5.123, "c": 3.807}, "sites": [["Ca", "2e", 0, 0.5, 0.5], ["Ir", "1a", 0, 0, 0], ["Au", "1c", 0.5, 0.5, 0], ["C", "1b", 0, 0, 0.5]], "relaxed_in": "r²SCAN", "starting_structure": "a calculated one from the Alexandria database"}, "ground_state": {"method": "r²SCAN", "program": "dft", "energy_above_hull_meV_per_atom": 47, "magnetic_order": "none"}, "notes_on_the_results": {"notes": ["The free electrons' plasma energy is 4.97 eV (2.6 across c and 7.8 along c). The plasmon is given for light polarised along c, where the crystal conducts best. That polarisation's ε₁ first rises through zero at 5.15 eV, but with an ε₂ of 3.0 that is too damped to count as a plasmon. With such a loss a zero counts only if its width is under a fifth of its energy, and this one's width is 1.59 eV. The lowest zero that is sharp, or has little loss, is the plasmon at 7.62 eV. By axis, the lowest plasmons are: none under 8 eV (a zero at 0.57 eV is too damped) across c and 7.62 eV (a zero at 5.15 eV is too damped) along c.", "Up to 8 eV, the mean ε₂ of the transitions between bands has a local peak of 20 at 1.3 eV. For light polarised along c, the ε₂ of the transitions between bands first reaches 1 at 0.59 eV. A clear window, in which it stays under 1 just above the plasmon, is looked for only where the plasmon lies under 5 eV.", "At 633 nm, by axis, ε is 1.1 + 11i across c and −3.9 + 5.3i along c. Depending on the polarisation, it reflects 41% across c and 53% along c, a contrast of 12 points.", "Between 0.5 and 5 eV, a small sphere of it in water absorbs with its most prominent peak at 4.80 eV, where its cross-section for each volume is 79 μm² per μm³ and ε is −1.4 + 3.4i for the polarisation that absorbs most. The sphere's plasmon needs ε₁ near −3.5 and a small ε₂.", "From 0.79 eV to 0.93 eV the crystal is hyperbolic: ε₁ is negative for one polarisation and positive for another, and in both larger in size than ε₂. The loss matters least at 0.84 eV, where ε is 15 + 14i across c and −71 + 13i along c. Its lower end is set by the positive ε₁, and just beyond it ε is 12 + 12i across c. Its upper end is set by the positive ε₁, and just beyond it ε is 18 + 18i across c."]}, "run_times": {"this_property": ["r²SCAN single point with independent-particle optics (5 atoms, 588 k-points, 294-point k-mesh for the optics, 76 bands, k·p interpolation between the k-points): 38 s on 4 vCPUs (AMD EPYC)."]}}